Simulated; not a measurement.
{"formula": "Li3Bi7S12", "space_group": "C2/m", "property": "Bader charges", "method": {"name": "r²SCAN, with Bader's analysis of the density", "program": "our DFT code", "known_error": "In our tests on over 100 crystals, our DFT code's and VASP's mean charges of an element differed by 0.01 e in the median, and by about 0.3 e at most, in perchlorates, where our DFT code's match a calculation with all the electrons."}, "notes": ["Sites are numbered by element in the order of the structure's list, and are given only where an element's atoms differ by 0.05 e or more.", "A Bader charge is not an oxidation state: in a salt it's usually smaller, and in an alloy it also counts how the atoms share the space.", "Our own script averages the atoms' charges, and gives any maximum of the density on a bond between two like atoms of a non-metal or metalloid to those atoms.", "The values leave out spin–orbit coupling.", "The remaining notes are on the crystal's structure and ground state.", "Without spin–orbit coupling, the gap in r²SCAN of a compound of Pb, Bi or Po can be far wider than the real one, as it is in PbTe and Bi₂Te₃.", "With spin–orbit coupling a gap in r²SCAN is usually too narrow, so it needn't be nearer the real one than the gap without."], "values": {"mean_charges_e": {"Li": 0.91, "Bi": 1.36, "S": -1.02}, "charges_of_unlike_sites_e": {"S1": -1.07, "S2": -0.98, "S3": -1.07, "S4": -1.15, "S5": -0.97, "S6": -0.91}, "mean_basin_volumes_Å3": {"Li": 4.0, "Bi": 22.4, "S": 29.8}}, "structure": {"cell": {"a": 13.078, "b": 4, "c": 20.615, "beta": 102.74}, "sites": [["Li", "2a", 0, 0, 0], ["Li", "4i", 0.2968, 0, 0.5837], ["Bi", "2c", 0, 0, 0.5], ["Bi", "4i", 0.0863, 0, 0.2334], ["Bi", "4i", 0.24, 0, 0.9122], ["Bi", "4i", 0.3921, 0, 0.3303], ["S", "4i", 0.0471, 0, 0.3736], ["S", "4i", 0.1246, 0, 0.1125], ["S", "4i", 0.2589, 0, 0.7047], ["S", "4i", 0.3461, 0, 0.46], ["S", "4i", 0.3666, 0, 0.0275], ["S", "4i", 0.4408, 0, 0.2046]], "relaxed_in": "r²SCAN", "starting_structure": "a guess, made by putting other elements into another crystal's structure, and relaxing or resizing it with learned potentials"}, "ground_state": {"method": "r²SCAN", "program": "our DFT code", "energy_above_hull_meV_per_atom": 1, "magnetic_order": "none"}, "run_times": {"this_property": ["Our DFT code, r²SCAN single point with Bader charges (22 atoms, 90 k-points): 21 s on 16 vCPUs (Intel Xeon)."]}}